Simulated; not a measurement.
{"formula": "K2PtC2", "space_group": "P-3m1", "property": "refractive index and optical absorption", "method": {"name": "r²SCAN with spin–orbit coupling, by independent particles, with the shift that would give HSE06's gap without the coupling, and without excitons, local fields or phonons", "program": "dft", "known_error": "In our tests it missed 15 measured gaps of compounds of Tl, Pb or Bi by 0.4 eV on average, mostly too low, and eight refractive indices were 4% too high."}, "notes": ["Each transition is smeared by 0.1 eV, which limits how well an onset is placed.", "The onsets share the error of HSE06's gap. In our tests on nine compounds of Pd, Pt or Ir without moments, none an oxide, fluoride or chloride, HSE06 missed the measured gap by 0.3 eV on average, either way.", "The remaining notes are on the crystal's structure and ground state.", "In an intermetallic compound, boride, carbide or silicide of a transition metal, the gap in r²SCAN can be too wide as well as too narrow.", "With spin–orbit coupling a gap in r²SCAN is usually too narrow, so it needn't be nearer the real one than the gap without."], "structure": {"cell": {"a": 5.131, "c": 5.202}, "sites": [["K", "2d", "1/3", "2/3", 0.2783], ["Pt", "1a", 0, 0, 0], ["C", "2c", 0, 0, 0.3783]], "relaxed_in": "r²SCAN", "starting_structure": "a calculated one from the Materials Project"}, "values": {"refractive_index_at_long_wavelengths": 2.5, "electronic_permittivity": 6.86, "refractive_index_at_589_nm": 2.83, "refractive_index_at_589_nm_by_polarisation": {"across c": 2.06, "along c": 4.38}, "birefringence_at_long_wavelengths": 1.658, "birefringence_at_589_nm": 2.315, "abbe_number": null, "onset_of_direct_absorption_at_1_per_μm_eV": 1.37, "onset_above_band_gap_eV": 0.04, "onset_of_direct_absorption_at_10_per_μm_eV": 1.79, "direct_absorption_at_589_nm_per_μm": 19, "efficiency_of_an_ideal_solar_cell_0.5_μm_thick_by_direct_absorption_percent": 32.1}, "ground_state": {"method": "r²SCAN", "program": "dft", "energy_above_hull_meV_per_atom": 0, "magnetic_order": "none"}, "notes_on_the_results": {"notes": ["Every transition is moved up by 0.54 eV, which without the coupling would make the least direct gap 1.66 eV, as in HSE06. The coupling narrows r²SCAN's least direct gap by 0.29 eV, to 0.82 eV, which the shift makes 1.37 eV. It narrows r²SCAN's band gap by 0.29 eV, and the same change turns the 1.62 eV in HSE06 into 1.33 eV.", "Some polarisation reaches 1 per μm at 1.37 eV, and at 1.80 eV all of them do, a spread of 0.44 eV. By axis, it is first reached at 1.80 eV across c and 1.37 eV along c.", "Up to 8 eV, the mean ε₂, smoothed, has peaks of 9.2 at 2.7 eV, 3.9 at 4.6 eV and 2.6 at 6.7 eV.", "Light of 589 nm lies above the direct gap, so the index there is the real part of a complex one, which we haven't tested and which can change fast with the wavelength. The mean index doesn't rise from 656 nm to 486, where it is 2.94 and 2.77, so it has no Abbe number.", "The mean indices, the absorption, its onsets and the efficiency are from n and k averaged over the three principal polarisations, whose permittivities are the eigenvalues of the complex tensor. The electronic permittivity is the mean of those eigenvalues in the static limit, and so needn't be the mean index squared. At 589 nm the three polarisations have indices of 2.06, 2.06 and 4.38, and coefficients 4πk/λ of 1.7, 1.7 and 54 per μm. Where the polarisations differ much, a real film or powder can be far from their mean, depending on its grains' size and orientation.", "Sunlight (AM1.5G) offers 35.3 mA/cm² above the band gap of 1.33 eV, of which a film 500 nm thick on a mirror, with no reflection at its front, absorbs 33.9. With only the radiative loss of a perfect absorber with that gap, a film's efficiency would be 32.1%.", "Without the coupling, by the same functional and shift, absorption would reach 1 per μm at 1.66 eV, which is 0.04 eV above its band gap of 1.62 eV; the spread between polarisations would be 1.00 eV; at 589 nm the absorption would be 23 per μm and the index 2.76; a film's efficiency would be 28.8%."]}, "run_times": {"this_property": ["r²SCAN single point, 2 runs (5 atoms): 3 s (5×5×5 k-mesh) and 4 s (448 k-points) on 4 vCPUs (AMD EPYC).", "HSE06 single point with band energies (5 atoms, 135 k-points, bands at 5 k-points): 38 s on 16 vCPUs (AMD EPYC).", "r²SCAN+SOC single point with band energies (5 atoms, 5×5×5 k-mesh, with a search for the band edges): 18 s on 16 vCPUs (AMD EPYC).", "r²SCAN+SOC single point with independent-particle optics (5 atoms, 336 k-points, 9,072-point k-mesh for the optics, 56 empty bands): 7.9 min on 16 vCPUs (AMD EPYC).", "r²SCAN single point with independent-particle optics (5 atoms, 336 k-points, 9,072-point k-mesh for the optics, 28 empty bands): 22 s on 16 vCPUs (AMD EPYC).", "r²SCAN single point with independent-particle optics (5 atoms, 144 k-points, 28 empty bands): 1.8 min on 4 vCPUs (Intel Xeon).", "Together these used 2.6 vCPU-hours."]}}